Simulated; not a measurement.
{"formula": "CoNbO4", "space_group": "C2/m", "property": "point defect", "of": {"defect": "N on O's site", "site": ["O", "4i", 0.2635, 0, 0.6384]}, "method": {"name": "HSE06 supercell at one k-point, with the atoms held where r²SCAN left them after a search in PBEsol, and corrected for its size", "program": "VASP 6.6.1, with our DFT code for the band gap and the permittivities, and pydefect 0.10.1 for the correction"}, "notes": ["Only the nearest neighbours are listed, so longer bonds may be left out. The host's Co may turn high-spin beside a defect, which wasn't sought, so lower states may have been missed.", "HSE06 may make the gap of a non-magnetic compound of Co far too wide, as it does pyrite's by over 1 eV, so levels may lie nearer one edge or both than is given.", "The remaining notes are on the crystal's structure and ground state.", "The gap in r²SCAN is typically 20 to 30% too narrow, by our tests."], "caution": "Some of these results are doubtful; see the notes after them.", "structure": {"cell": {"a": 12.076, "b": 3.794, "c": 6.447, "beta": 107.84}, "sites": [["Co", "4i", 0.2047, 0, 0.3278], ["Nb", "4i", 0.1048, 0, 0.7371], ["O", "4i", 0.0571, 0, 0.3623], ["O", "4i", 0.1438, 0, 0.0272], ["O", "4i", 0.2635, 0, 0.6384], ["O", "4i", 0.3582, 0, 0.3021]], "relaxed_in": "r²SCAN", "starting_structure": "a measured one from the Crystallography Open Database"}, "values": {"host_band_gap_eV": 3.37, "stable_charges": [1, 0, -1], "transition_levels": [{"charges": "+1/0", "above_valence_band_eV": 0.43, "below_conduction_band_eV": 2.94}, {"charges": "0/-1", "above_valence_band_eV": 1.78, "below_conduction_band_eV": 1.58}]}, "ground_state": {"method": "r²SCAN", "program": "our DFT code", "energy_above_hull_meV_per_atom": 38, "magnetic_order": "none"}, "notes_on_the_results": {"notes": ["Charges from +1 to −1 were calculated, in a supercell of 96 atoms whose images lie 10.0 Å apart. There, at one mean-value k-point, away from Γ, VASP relaxed eleven defect structures with PBEsol, and then, with r²SCAN, the best at each charge that the defect held. A relaxation stops, often at its first step in the second functional, once it is predicted to gain under 4 meV more in the first or 8 meV in the second, and that gain is counted. One that runs out of steps may have up to 50 meV left. The size correction (after Kumagai and Oba) uses a static permittivity of 8.9 to 18.2 by axis. Of three sites it is on the one that is lowest at a charge of −1, by 0.91 and 1.07 eV in PBEsol. Its other charges were started only there, and on another site its levels may differ. Of the four sites that O has, only three were calculated.", "VASP then ran HSE06 on three of the defect's structures and on the perfect cell, with the atoms held. Those are the states that were stable in r²SCAN or might become so, and the hybrid hasn't tested any other charge. The valence-band top is the perfect cell's highest level, moved by r²SCAN's step from its k-point to the true top, and the gap of 3.4 eV is HSE06's by our DFT code.", "As the Fermi level rises through the gap, the defect's charge goes from +1 to 0, then −1. (+1/0) lies 0.43 eV above the valence-band top and 2.94 eV below the conduction-band bottom. (0/−1) lies 1.78 eV above the valence-band top and 1.58 eV below the conduction-band bottom.", "Counting from the valence-band top, the study from r²SCAN's energies, in the same gap, has (+1/0) at 1.36 eV; (0/−1) at 2.24 eV.", "At a charge of −1, it has 3 Co at 1.86 Å and 1 Nb at 2.15 Å, where O had 3 Co at 1.91 to 1.93 Å and 1 Nb at 2.20 Å. At a charge of 0, with one unpaired electron and 53% of the atoms' spin on one N, it has 3 Co at 1.81 to 1.84 Å and 1 Nb at 2.35 Å, where O had 3 Co at 1.91 to 1.93 Å and 1 Nb at 2.20 Å. At a charge of +1, it has 3 Co at 1.77 to 1.82 Å, where O had 3 Co at 1.91 to 1.93 Å and 1 Nb at 2.20 Å (of which 1 Nb is now 2.57 Å away), and lies 0.3 Å off the site.", "At a charge of +1, HSE06 leaves a force of 1.1 eV/Å, net of any in the perfect cell, on an atom, so that state might gain up to some tenths of an eV by relaxing.", "Not every starting structure settled in the search for a distortion that traps a hole at a charge of −1, so a lower state at a charge of 0 may have been missed.", "The remaining notes are on the crystal's structure and ground state.", "Learned potentials relaxed some other structures of this formula and put them higher, and DFT didn't calculate them, so one may still be lower."], "on_the_method": {"known_error": "Only two deep acceptors' levels were checked, which were 0.06 and 0.13 eV deeper than measured."}}, "run_times": {"this_property": ["Our DFT code, r²SCAN single point (12 atoms, 72 k-points): 6 s on 4 vCPUs (AMD EPYC).", "Our DFT code, HSE06 single point with band energies (12 atoms, 135 k-points, bands at 4 k-points): 2.2 min on 16 vCPUs (AMD EPYC).", "Our DFT code, r²SCAN single point with band energies (12 atoms, 128 k-points, bands at 4 k-points): 12 s on 4 vCPUs (AMD EPYC).", "Our DFT code, r²SCAN DFPT Γ-point phonons, permittivity and Born charges with their ground state (12 atoms, 160 k-points, further k-points of its own for the field's response): 1.7 min on 16 vCPUs (AMD EPYC).", "pydefect, finite-size charge corrections, 12 runs: 2 to 3 s each on 4 vCPUs, summing to 26 s.", "Its runs, timed or not, include those on the perfect crystal, and the semilocal search for the defect's structures."]}}